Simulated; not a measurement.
{"formula": "MnFe2Rh9", "space_group": "P4/mmm", "property": "relaxed structure and formation energy", "method": {"name": "r²SCAN", "program": "dft", "known_error": "On magnetic metals in our tests, it missed measured formation enthalpies by 0.08 eV per atom and volumes by 2% on average. Its competing phases and elements may have used any of our builds. Put on one zero, their energies agreed within 0.13 meV per atom in nine of ten, but about one magnetic run in fifty ended in another state."}, "notes": ["A learned potential took the relaxation's first steps, and DFT finished it. No distortion of lower symmetry was looked for, except any that an order of spins or orbitals brings, so the crystal may be unstable against one.", "The hull is built from a list of measured and predicted phases of these elements, in the same method. Most of those were relaxed by a learned potential and then loosely by DFT, which in a few left the potential's cell as it was.", "In our tests the cohesive energies of 22 transition metals missed by 0.4 eV per atom on average, and a compound carries its elements' errors in proportion.", "The states at the Fermi level are averaged over about 0.1 eV.", "A label such as Rh1 counts that element's sites, in the structure's order.", "The formation energy is relative to antiferromagnetic δ-Mn (lower in r²SCAN than its usual form), ferromagnetic bcc Fe and fcc Rh.", "Our list of phases has no other structure of this formula, so none was compared.", "r²SCAN puts the magnetic metals Cr, Fe and Co too low in energy beside many of their compounds, so one that has been made can seem unstable, most of all where that element is among its competing phases. In our tests, the formation energies of CoSb, Co₂P, Zr₂Co, HfCo₂, FeGe, FeSi and Cr₃Si lay about 0.1 to 0.2 eV per atom above measured ones, but those of Pt's alloys with Cr or Fe (CrPt₃, FePt, FePt₃ and Fe₃Pt) lay about as far below.", "r²SCAN can give a metal moments that are too large, or that the real one lacks, and can choose the wrong order."], "structure": {"cell": {"a": 3.783, "c": 11.368}, "sites": [["Mn", "1a", 0, 0, 0], ["Fe", "2g", 0, 0, 0.3339], ["Rh", "1c", 0.5, 0.5, 0], ["Rh", "2e", 0, 0.5, 0.5], ["Rh", "2h", 0.5, 0.5, 0.3338], ["Rh", "4i", 0, 0.5, 0.1691]], "relaxed_in": "r²SCAN", "before_relaxation": {"source": "a calculated one from the Alexandria database", "space_group": "P4/mmm", "cell": {"a": 3.808, "c": 11.415}, "sites": [["Mn", "1a", 0, 0, 0], ["Fe", "2g", 0, 0, 0.3332], ["Rh", "1c", 0.5, 0.5, 0], ["Rh", "2e", 0, 0.5, 0.5], ["Rh", "2h", 0.5, 0.5, 0.3333], ["Rh", "4i", 0, 0.5, 0.1671]]}}, "values": {"formation_energy_eV_per_atom": -0.15, "energy_above_hull_meV_per_atom": 18, "cohesive_energy_eV_per_atom": 5.28, "band_gap_eV": 0.0, "states_at_fermi_level_per_eV_per_atom": 0.91, "unenhanced_sommerfeld_coefficient_mJ_per_K2_per_mol_of_atoms": 2.15, "density_g_per_cm3": 11.16, "volume_Å3_per_atom": 13.56, "magnetic_order": "ferrimagnetic", "kind_of_order_is_decided_in_this_method": true, "net_moment_μB_per_formula_unit": 4.9, "dimensions_of_bonding": 3, "is_polar": false, "nearest_neighbours_Å": {"Fe–Rh": 2.66, "Rh–Rh": 2.66, "Mn–Rh": 2.67}, "neighbours": {"Mn": "12 Rh (4 at 2.67 and 8 at 2.70 Å) [cuboctahedron]", "Fe": "12 Rh (4 at 2.66 and 8 at 2.67 Å) [cuboctahedron]", "Rh1": "4 Mn at 2.67 Å and 8 Rh at 2.70 Å [cuboctahedron]", "Rh2": "4 Fe at 2.67 Å and 8 Rh at 2.67 Å [cuboctahedron]", "Rh3": "8 Rh (4 at 2.66 and 4 at 2.67 Å) and 4 Fe at 2.67 Å [cuboctahedron]", "Rh4": "8 Rh (2 at 2.66, 4 at 2.67 and 2 at 2.70 Å), 2 Fe at 2.66 Å and 2 Mn at 2.70 Å [cuboctahedron]"}, "shortest_distances_of_other_pairs_Å": {"Fe–Fe": 3.78, "Mn–Mn": 3.78, "Mn–Fe": 3.8}, "lowest_mixture_of_other_formulas": [{"formula": "FeRh7", "space_group": "Fm-3m", "share_of_atoms": 0.444, "formation_energy_eV_per_atom": -0.065, "structure_is_from": "Alexandria"}, {"formula": "MnFe2Rh3", "space_group": "P4/mmm", "share_of_atoms": 0.333, "formation_energy_eV_per_atom": -0.331, "structure_is_by_analogy": true}, {"formula": "MnRh7", "space_group": "Fm-3m", "share_of_atoms": 0.222, "formation_energy_eV_per_atom": -0.129, "structure_is_by_analogy": true}], "energy_above_that_mixture_meV_per_atom": 18}, "run_times": {"relaxation_and_ground_state": ["The learned potential PET-OMat, first guess at the structure, which DFT may not use (12 atoms): 10 s on 4 vCPUs (AMD EPYC).", "r²SCAN single point, 8 runs (12 atoms, spin-polarised): from 16 s (64 k-points) to 26 s (243 k-points, light settings) on 4 vCPUs (AMD EPYC), summing to 2.9 min.", "r²SCAN single point, 12 runs (spin-polarised): from 9 s (24 atoms, 100 k-points, light settings) to 20 s (24 atoms, 128 k-points, light settings) on 16 vCPUs (AMD EPYC), summing to 2.8 min.", "r²SCAN relaxation, 3 runs (12 atoms, spin-polarised): from 14 s (256 k-points, 5 steps) to 21 s (486 k-points, 4 steps) on 16 vCPUs (AMD EPYC), summing to 54 s.", "r²SCAN single point with band energies (12 atoms, 486 k-points, bands at 126 k-points, spin-polarised): 24 s on 16 vCPUs (AMD EPYC).", "Together these used 78 vCPU-minutes."]}}